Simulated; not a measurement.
{"formula": "Ba3InSe4Br", "space_group": "I4/mcm", "property": "point defect", "of": {"defect": "Ba vacancy", "site": ["Ba", "8h", 0.1506, 0.6506, 0]}, "method": {"name": "HSE06 supercell at one k-point, with the atoms held where r²SCAN+rVV10 left them after a search in PBEsol, and corrected for its size", "program": "VASP 6.6.1, with our DFT code for the band gap and the permittivities, and pydefect 0.10.1 for the correction", "known_error": "This sort of defect wasn't checked systematically, but donors' levels deeper than 0.1 eV were 0.3 eV from measured ones on average, and anion vacancies' 0.5 eV; it binds localised holes less deeply than our study in r²SCAN, by up to 2 eV in the widest gaps."}, "notes": ["Charges from +2 to −2 were calculated, in a supercell of 54 atoms whose images lie 9.7 Å apart. There, at one mean-value k-point, away from Γ, VASP relaxed 35 defect structures with PBEsol, and then, with r²SCAN+rVV10, the best at each charge that the defect held. A relaxation stops, often at its first step in the second functional, once it is predicted to gain under 4 meV more in the first or 8 meV in the second, and that gain is counted. One that runs out of steps may have up to 50 meV left. The size correction (after Kumagai and Oba) uses a static permittivity of 16 to 20 by axis. Of two sites it is on the one that is lowest at a charge of −2, by 0.64 eV in PBEsol. Its other charges were started only there, and on another site its levels may differ.", "Only the nearest neighbours are listed, so longer bonds may be left out.", "The remaining notes are on the crystal's structure and ground state.", "The gap in r²SCAN+rVV10 is typically 20 to 30% too narrow, by our tests."], "caution": "Some of these results are doubtful; see the notes after them.", "values": {"host_band_gap_eV": 3.15, "stable_charges": [2, 0, -2], "further_charges_may_be_stable": true, "transition_levels": [{"charges": "+2/0", "above_valence_band_eV": 0.71, "below_conduction_band_eV": 2.44}, {"charges": "0/-2", "above_valence_band_eV": 0.95, "below_conduction_band_eV": 2.2}]}, "structure": {"cell": {"a": 8.663, "c": 14.992}, "sites": [["Ba", "4a", 0, 0, 0.25], ["Ba", "8h", 0.1506, 0.6506, 0], ["In", "4b", 0, 0.5, 0.25], ["Se", "16l", 0.1614, 0.6614, 0.3578], ["Br", "4c", 0, 0, 0]], "relaxed_in": "r²SCAN+rVV10", "starting_structure": "a calculated one from the Open Quantum Materials Database"}, "ground_state": {"method": "r²SCAN+rVV10", "program": "our DFT code", "energy_above_hull_meV_per_atom": 0, "magnetic_order": "none"}, "notes_on_the_results": {"notes": ["VASP then ran HSE06 on five of the defect's structures and on the perfect cell, with the atoms held. Those are the states that were stable in r²SCAN or might become so, and the hybrid hasn't tested any other charge. The valence-band top is the perfect cell's highest level, moved by r²SCAN's step from its k-point to the true top, and the gap of 3.1 eV is HSE06's by our DFT code.", "As the Fermi level rises through the gap, the defect's charge goes from +2 to 0, then −2. (+2/0) lies 0.71 eV above the valence-band top and 2.44 eV below the conduction-band bottom. It takes more than one electron at once, and there the charge +1 lies at most 0.71 eV higher (which is what a free hole adds to the charge of 0), so the size of any negative U isn't known. (0/−2) lies 0.95 eV above the valence-band top and 2.20 eV below the conduction-band bottom. It takes more than one electron at once (negative U), and there the charge −1 lies 0.28 eV higher.", "Counting from the valence-band top, the study from r²SCAN+rVV10's energies, in the same gap, has (+2/0) at 0.64 eV; (0/−1) at 0.72 eV; (−1/−2) at 0.90 eV. That study's energy at a charge of −1 isn't plain r²SCAN's, whose self-interaction tends to spread a carrier. The trapped hole's energy is taken from its orbital, as calculated in the same structure without that carrier.", "At a charge of −2, its 6 nearest Se (at first 3.14 to 3.44 Å away) move by up to 0.2 Å outwards and 0.2 Å inwards, its 2 nearest Br (at first 3.30 Å away) move by under 0.05 Å on average, and its nearest Ba (at first 3.69 Å away) moves about 0.4 Å inwards. At a charge of 0, its 6 nearest Se (at first 3.14 to 3.44 Å away) move by up to 0.6 Å outwards and 0.2 Å inwards, its 2 nearest Br (at first 3.30 Å away) move by under 0.05 Å on average, and its nearest Ba (at first 3.69 Å away) moves about 0.25 Å inwards, and two Se have formed a bond of 2.38 Å. At a charge of +2, one Se atom nearby moves 2.7 Å, into the empty site, and then has 2 Se at 2.43 Å.", "With self-interaction taken out, the study in r²SCAN traps a hole 0.90 eV from the valence-band top, at a charge of −1. Methods can differ by half an eV or more on such a carrier, even on one structure.", "At a charge of +2 at least one starting structure didn't settle, or rearranged the whole cell, and is left out. At a charge of 0 or above, the vacancy's holes can bond the anions around it in many ways. So further starting structures brought those anions together, or moved one towards the empty site. The most promising new structures, if any, were also relaxed in r²SCAN+rVV10, and count where it finds them clearly lower. A still lower one isn't ruled out.", "HSE06 often makes so wide a gap too narrow, by a few tenths of an eV or, in the widest, by over 2 eV, so levels may lie further from one edge or both than is given, and one just inside the true gap may be missed."]}, "run_times": {"this_property": ["Our DFT code, r²SCAN single point, 2 runs (18 atoms): 13 s (16 k-points) and 21 s (75 k-points) on 4 vCPUs (AMD EPYC).", "Our DFT code, r²SCAN single point with band energies (18 atoms, 16 k-points, bands at 37 k-points): 15 s on 16 vCPUs (AMD EPYC).", "Our DFT code, r²SCAN single point with band energies, 2 runs (18 atoms, 16 k-points): 19 s (bands at 6 k-points) and 26 s (bands at 13 k-points) on 4 vCPUs (AMD EPYC).", "Our DFT code, HSE06 single point with band energies (18 atoms, 16 k-points, bands at 2 k-points): 2.0 min on 16 vCPUs (Intel Xeon).", "Our DFT code, r²SCAN single point with band energies (18 atoms, 32 k-points, bands at 4 k-points): 9 s on 4 vCPUs (AMD EPYC).", "Our DFT code, r²SCAN DFPT Γ-point phonons, permittivity and Born charges with their ground state (18 atoms, 32 k-points, further k-points of its own for the field's response): 92 s on 16 vCPUs (Intel Xeon).", "pydefect, finite-size charge corrections, 43 runs: 2 to 5 s each on 4 vCPUs (AMD EPYC), summing to 2.0 min.", "Its runs, timed or not, include those on the perfect crystal, and the semilocal search for the defect's structures."]}}